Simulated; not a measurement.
{"fragment": "F", "formula": "F", "face": "Al₃Ti(110)", "about": "Part of a network of reactions for the thermal atomic layer deposition of Al3Ti on itself. The slab was cut from the crystal at rev-vdW-DF2's lattice (a = 3.833, c = 8.610 Å), and is 8.1 Å thick, with its lowest 57% of atoms held and Al outermost. In rev-vdW-DF2 it had the lowest surface energy of 23 endings of 9 low-index faces that aren't polar, each in its smallest cell, at chemical potentials midway between those of the film's equilibria with its two neighbouring solids. In rev-vdW-DF2's tests of this slab with Cl, CO and an adatom, a finer k-mesh than the energies' moved an energy of adsorption by up to 0.03 eV (1.9%), a wider cell (where the site was the same) by 0.007 eV (0.5%), and more held layers by 0.07 eV (4.5%), where the percentages are of those energies' mean size.", "method": "Plane-wave PAW DFT. rev-vdW-DF2 made the structures and vibrations, from starts that learned potentials proposed, and r²SCAN+rVV10, optB88-vdW and RPBE are single points on those structures. optB88-vdW is close kin to rev-vdW-DF2, so their agreement shows little, and RPBE has no dispersion, so it binds large fragments too weakly. A star marks what is adsorbed. Each fragment is alone in its cell on a clean face, where a film that grows is crowded and rough. Energies are electronic, with no zero-point energy unless they say so. The slab is Al66Ti18, with its lowest 48 atoms held, in a cell of 1.40 nm² by 22.5 Å, with a dipole correction. Its k-mesh is 2×2 shifted for structures and 3×3 shifted for energies, which are extrapolated from a Gaussian smearing of 0.2 eV. Each energy had a search for lower electronic states. rev-vdW-DF2's also tested for a magnet, and the other methods have spin only where it found one. Free molecules and solids were relaxed in rev-vdW-DF2 too, in cells and meshes of their own, and each method has one cutoff for them and the slab. Atoms count as bonded within 1.22 times the sum of their covalent radii plus 0.1 Å, and hollows of different stacking aren't told apart. Wavenumbers are with the slab held still, so by the reduced mass the stretch of a bond to one of its atoms is too low, by up to about half where that atom is much the lighter.", "search": "The learned potential PET-MAD relaxed 32 starts, which were made by docking it at random sites. Another learned potential relaxed 48 more starts. DFT relaxed 3 of the proposed structures.", "known_errors": ["Against 9 binding energies of H, O and small molecules on Ru, Rh and Ir, derived from measurements, the mean absolute error was 0.33 eV (29% of the mean size) in rev-vdW-DF2, 0.49 (43%) in r²SCAN+rVV10, 0.33 (29%) in optB88-vdW and 0.29 (25%) in RPBE. In rev-vdW-DF2, all of them were too strong. RPBE's error is mostly that of NH₃ and two alkanes, which it binds too weakly or not at all. In rev-vdW-DF2, 7 differences between them of over 0.2 eV (0.61 on average) were 25% off, and 100% had the right sign. So rev-vdW-DF2 missed our pass mark (0.2 eV and 25%, with differences under 50% off and 85% right in sign). Trends between faces are barely tested. No measured case had a halogen, a precursor or a large ligand, or was on Mo or a compound.", "A random 75 early fragments were searched again, about three times as hard and from another seed. In rev-vdW-DF2 that found a state over 0.1 eV lower (3% of a mean formation energy) in 6 of them, by at most 0.8 eV. The larger ones among them had had about 50 to 65 starts on PET-MAD, where later ones have 112."], "adsorption_energy_eV": {"reaction": "F(g) → F*", "unpaired_electrons_in_the_gas": 1, "rev-vdW-DF2": -5.39, "r²SCAN+rVV10": -5.25, "optB88-vdW": -5.4, "RPBE": -4.92, "range": "0.48 eV, 9% of their mean size (0.15 eV without RPBE)", "signs": "agree"}, "formation_energy_eV": {"reaction": "HF(g) → F* + 0.5 H2(g)", "rev-vdW-DF2": -1.5, "r²SCAN+rVV10": -1.58, "optB88-vdW": -1.61, "RPBE": -1.24, "range": "0.37 eV, 25% of their mean size (0.11 eV without RPBE)", "signs": "agree"}, "desorption": {"about": "Whole, by detailed balance with an ideal gas, assuming that every collision sticks with no barrier, on 15 sites a nm². It may react sooner. The adsorbate's atoms vibrate harmonically on a rigid slab, with imaginary modes and those under 50 cm⁻¹ raised to that, which understates the entropy of what is loosely bound.", "°C": [200, 300, 400], "rev-vdW-DF2_zero_point_change_on_adsorbing_eV": 0.04, "free_energy_of_adsorption_at_10_Pa_eV": {"rev-vdW-DF2": [-4.38, -4.17, -3.96], "r²SCAN+rVV10": [-4.24, -4.03, -3.82], "optB88-vdW": [-4.39, -4.18, -3.97], "RPBE": [-3.91, -3.7, -3.49]}, "log10_rate_constant_per_s": {"rev-vdW-DF2": [-42.4, -32.5, -25.5], "r²SCAN+rVV10": [-40.9, -31.2, -24.4], "optB88-vdW": [-42.5, -32.5, -25.5], "RPBE": [-37.4, -28.3, -22.0], "range": [5.1, 4.2, 3.5], "range_without_RPBE": [1.6, 1.3, 1.1]}}, "in_rev-vdW-DF2": {"bonded": "F to 2 Al", "bonds_to_the_slab_Å": {"F1–Al(s)": [1.9, 1.9]}, "bader_charge_e": -0.99, "work_function_eV": {"clean": 4.3, "with_it": 4.34}, "largest_move_of_a_slab_atom_Å": 0.1, "wavenumbers_cm-1": "121 233 349", "poses_and_their_eV_above_it_on_the_structures_mesh": [["F to 2 Al", 0.0], ["F to 1 Al", 0.12]], "structure_Å": "F1 0.00 0.00 1.31; Al(s) -1.40 0.03 0.04; Al(s) 1.40 0.03 0.03"}, "run_times": ["a search for a fragment's poses with the learned potential PET-MAD (85 atoms): 71 s on 16 vCPUs (Intel Xeon).", "relaxations with a learned potential, and not DFT (85 atoms): 3 s on one shared H100.", "rev-vdW-DF2 relaxation of a slab, 4 runs (84 to 85 atoms): 22 to 73 s each on 16 vCPUs (AMD EPYC, Intel Xeon).", "rev-vdW-DF2 single point on a slab, with a search for lower electronic states, 3 runs (84 to 85 atoms): 23 to 285 s each on 16 vCPUs (AMD EPYC).", "r²SCAN+rVV10 single point on a slab, with a search for lower electronic states, 2 runs (84 to 85 atoms): 110 to 237 s each on 16 vCPUs (AMD EPYC).", "optB88-vdW single point on a slab, with a search for lower electronic states, 2 runs (84 to 85 atoms): 37 to 43 s each on 16 vCPUs (AMD EPYC).", "RPBE single point on a slab, with a search for lower electronic states, 2 runs (84 to 85 atoms): 31 to 34 s each on 16 vCPUs (AMD EPYC).", "rev-vdW-DF2 force constants of an adsorbate by finite differences in the DFT code (85 atoms): 129 s on 16 vCPUs (Intel Xeon)."]}